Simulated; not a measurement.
{"formula": "Mg2OS", "space_group": "Pmmn", "property": "dielectric response", "method": {"name": "r²SCAN perturbation theory, at 0 K", "program": "dft", "known_error": "In our tests against measurements, in r²SCAN, electronic permittivities of main-group and closed-shell compounds were typically 4% too high (65 crystals), and static ones under 20 were 4% off (85, mostly measured at room temperature)."}, "notes": ["The indices and the reflectance, at normal incidence, hold well below the gap and above the vibrations, and the polarisability is by Clausius and Mossotti's relation. A single permittivity is a mean over directions, and the single index and the reflectance follow from the mean electronic permittivity. The principal indices are listed lowest first, and the birefringence is their spread.", "Tensors have x along a and y in the plane of a and b, and a Born tensor is that of the atom at its site's listed position, with a row for each direction of the field. An element's sites are numbered in the structure's order.", "The listed frequencies are harmonic, at Γ and transverse, with each degenerate set given once. Stability away from Γ wasn't calculated.", "The remaining notes are on the crystal's structure and ground state.", "The gap in r²SCAN is typically 20 to 30% too narrow, by our tests."], "structure": {"origin_choice": 2, "cell": {"a": 3.526, "b": 3.994, "c": 7.872}, "sites": [["Mg", "2a", 0.25, 0.25, 0.1596], ["Mg", "2b", 0.25, 0.75, 0.4419], ["O", "2a", 0.25, 0.25, 0.4185], ["S", "2a", 0.25, 0.25, 0.8363]], "relaxed_in": "r²SCAN", "starting_structure": "a calculated one from the Alexandria database"}, "values": {"static_permittivity": 14.2, "electronic_permittivity": 4.14, "ionic_permittivity": 10.0, "refractive_index": 2.04, "principal_refractive_indices": [1.994, 2.041, 2.072], "birefringence": 0.077, "reflectance_below_the_gap": 0.116, "electronic_polarisability_Å3_per_formula_unit": 6.77, "static_permittivity_tensor": [[16.7, 0, 0], [0, 13.9, 0], [0, 0, 11.9]], "electronic_permittivity_tensor": [[4.29, 0, 0], [0, 4.16, 0], [0, 0, 3.98]], "born_charges_e": [{"site": "Mg1", "mean": 2.19, "tensor": [[2.25, 0, 0], [0, 2.53, 0], [0, 0, 1.81]]}, {"site": "Mg2", "mean": 2.2, "tensor": [[2.16, 0, 0], [0, 1.9, 0], [0, 0, 2.54]]}, {"site": "O", "mean": -2.26, "tensor": [[-2.02, 0, 0], [0, -2.22, 0], [0, 0, -2.54]]}, {"site": "S", "mean": -2.14, "tensor": [[-2.4, 0, 0], [0, -2.21, 0], [0, 0, -1.8]]}], "infrared_active_frequencies_cm-1": [118, 192, 211, 217, 218, 377, 398, 514, 563], "permittivity_that_each_adds": [0.0, 3.38, 1.12, 1.77, 1.72, 0.36, 0.77, 0.5, 0.4], "other_optical_frequencies_cm-1": [128, 166, 217, 236, 244, 283, 302, 326, 415, 441, 502, 610], "highest_polar_longitudinal_frequency_cm-1": 661}, "ground_state": {"method": "r²SCAN", "program": "dft", "energy_above_hull_meV_per_atom": 68, "magnetic_order": "none"}, "notes_on_the_results": {"notes": ["Of the 10.0 that the ions add to the mean permittivity, 3.38 comes from the vibration at 192 cm⁻¹ (kinetic energy 55% S and 44% Mg), 1.77 from that at 217 cm⁻¹ (54% S and 45% Mg) and 1.72 from that at 218 cm⁻¹ (87% Mg). The polar vibrations' mean frequency, weighted by what each adds and taken over inverse squares, is 223 cm⁻¹.", "The lowest optical vibration's kinetic energy is 77% Mg, 12% O and 11% S, and the highest one's 75% O and 25% Mg.", "The structure's symmetry forbids piezoelectricity."]}, "run_times": {"this_property": ["r²SCAN DFPT Γ-point phonons, permittivity and Born charges with their ground state (8 atoms, 80 k-points, further k-points of its own for the field's response): 39 s on 4 vCPUs (Intel Xeon Platinum 8375C)."]}}